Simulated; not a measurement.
{"formula": "CeYAc2O6", "space_group": "P2_1/c", "property": "electric field gradients and quadrupole couplings", "method": {"name": "r²SCAN+U (U = 1 eV on Ce)", "program": "dft", "known_error": "In our tests on 74 crystals, none a known magnet or with a U, 83 quadrupole couplings lay typically 10% from the measured ones, but small ones can be far off, and in four salts with nearly degenerate d orbitals Fe's Mössbauer splittings were mostly 1.6 to 3 times too large."}, "notes": ["The gradients are for atoms at rest. Vzz is the tensor's principal value of largest size. A coupling is the size of eQVzz/h, for the isotope's tabulated quadrupole moment Q (Stone, IAEA, INDC(NDS)-0833, 2021). A site's number counts its element's sites in the structure's order.", "Spin–orbit coupling is left out, which can move the gradients at and beside Ce. In our tests it moved some heavy elements' by next to nothing, and Bi's in Bi₂Se₃ by over half.", "We haven't compared a gradient at Ac with measurement, so the known error doesn't cover it.", "The gradients are those of the magnetic state, whose order, uneven filling of the orbitals or slight distortion can give a site a gradient or an asymmetry that the structure's symmetry forbids. Where it makes a site's atoms differ, the largest is given. An NQR line leaves out the hyperfine field of that order, which would split it.", "The remaining notes are on the crystal's structure and ground state.", "In our tests on UO₂, CeO₂ and CeF₃, the gap in r²SCAN+U was about 1 to 3 eV too narrow (against the measured gaps in Chen and Kaltsoyannis, J. Phys. Chem. C 126, 11426, 2022; Lukens et al., Chemical Science, 2023; and Itoh et al., Journal of Luminescence, 2009).", "r²SCAN+U can choose the wrong magnetic order, or give one to a crystal that really has none."], "caution": "Some of these results are doubtful; see the notes after them.", "values": {"sites": {"Ce": {"Vzz_1e21_V_per_m2": null}, "Y": {"Vzz_1e21_V_per_m2": -3.26, "asymmetry": 1.0}, "Ac": {"Vzz_1e21_V_per_m2": -34.1, "asymmetry": 0.65}, "O1": {"Vzz_1e21_V_per_m2": -0.84, "asymmetry": 0.77, "Vzz_axis": "towards a neighbouring Ce", "isotope": "17O", "quadrupole_coupling_size_MHz": 0.52, "highest_NQR_line_MHz": 0.143}, "O2": {"Vzz_1e21_V_per_m2": 2.9, "asymmetry": 0.53, "Vzz_axis": "at 88° to its shortest bond (to Y)", "isotope": "17O", "quadrupole_coupling_size_MHz": 1.79, "highest_NQR_line_MHz": 0.513}, "O3": {"Vzz_1e21_V_per_m2": 2.8, "asymmetry": 0.42, "Vzz_axis": "at 87° to its shortest bond (to Y)", "isotope": "17O", "quadrupole_coupling_size_MHz": 1.73, "highest_NQR_line_MHz": 0.503}}}, "structure": {"cell": {"a": 6.086, "b": 6.287, "c": 10.686, "beta": 124.54}, "sites": [["Ce", "2a", 0, 0, 0], ["Y", "2d", 0.5, 0, 0.5], ["Ac", "4e", 0.2645, 0.0493, 0.7486], ["O", "4e", 0.1313, 0.0589, 0.2575], ["O", "4e", 0.267, 0.691, 0.0657], ["O", "4e", 0.3813, 0.203, 0.0709]], "relaxed_in": "r²SCAN+U (U = 1 eV on Ce)", "starting_structure": "a calculated one from the Alexandria database"}, "ground_state": {"method": "r²SCAN+U", "program": "dft", "energy_above_hull_meV_per_atom": 25, "magnetic_order": "ferromagnetic", "kind_of_order_is_decided_in_this_method": false}, "notes_on_the_results": {"notes": ["In 10²¹ V/m², Vzz comes out as +7.16 (asymmetry 0.24) at Ce. That isn't given as a value, since the f shell may be partly filled, and this calculation can't be relied on for which of its orbitals are filled.", "By Löwdin's projections, O1's p orbital along the axis of Vzz holds 1.64 electrons, and the two across it 1.64 each on average; O2's p orbital along the axis of Vzz holds 1.62 electrons, and the two across it 1.65 each on average; O3's p orbital along the axis of Vzz holds 1.62 electrons, and the two across it 1.65 each on average. These counts move charge from anions to cations, so they compare only between sites with like neighbours, and to about 0.03 electron. In our tests an imbalance of under 0.2 electron followed the gradient poorly.", "Where the asymmetry is near 1, Vzz's sign and axis say little.", "The remaining notes are on the crystal's structure and ground state.", "The magnetic order is undecided, since the lowest states are too close to rank with confidence.", "The electrons with a U may settle in several states, and this is the lowest that a search found in this cell."]}, "run_times": {"this_property": ["r²SCAN+U single point with electric field gradients (20 atoms, 108 k-points, spin-polarised): 87 s on 16 vCPUs (Intel Xeon).", "r²SCAN+U single point (20 atoms, 108 k-points, spin-polarised): 84 s on 16 vCPUs (Intel Xeon).", "Together these used 46 vCPU-minutes."]}}